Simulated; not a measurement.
{"formula": "K3AsS3", "space_group": "P2_13", "property": "band gap under pressure", "method": {"name": "r²SCAN+rVV10, from cells of slightly less and more volume with the shape and atoms relaxed, at 0 K", "program": "dft", "known_error": "In our tests of r²SCAN on nine mostly stiff crystals without moments, the gap's dE/d ln V was on average 1.0 eV from the measured one and its dE/dP 7 meV per GPa, though a soft crystal's error per GPa can be many times that."}, "notes": ["The remaining notes are on the crystal's structure and ground state.", "The gap in r²SCAN+rVV10 is typically 20 to 30% too narrow, by our tests."], "caution": "Some of these results are doubtful; see the notes after them.", "structure": {"cell": {"a": 9.294}, "sites": [["K", "4a", 0.0742, 0.0742, 0.0742], ["K", "4a", 0.3116, 0.3116, 0.3116], ["K", "4a", 0.8148, 0.8148, 0.8148], ["As", "4a", 0.5248, 0.5248, 0.5248], ["S", "12b", 0.0064, 0.2073, 0.4029]], "relaxed_in": "r²SCAN+rVV10", "starting_structure": "a calculated one from the Materials Project"}, "values": {"gap_slope_with_pressure_meV_per_GPa": 18.5, "gap_slope_with_log_volume_eV": -0.36, "least_direct_gap_slope_with_log_volume_eV": -0.3, "hydrostatic_bulk_modulus_GPa": 19.7}, "ground_state": {"method": "r²SCAN+rVV10", "program": "dft", "energy_above_hull_meV_per_atom": 0, "band_gap_eV": 2.94, "magnetic_order": "none"}, "notes_on_the_results": {"notes": ["With 2% less and more volume (steps of 0.02 in ln V), and the shape and atoms relaxed, the pressure changes by +0.41 and −0.38 GPa, which is a bulk modulus of 19.7 GPa.", "The r²SCAN+rVV10 gap changes by +6 meV when squeezed and by −8 meV when stretched, so dE/d ln V is −0.36 eV and dE/dP is 18.5 meV per GPa.", "The least direct gap changes by +5 meV when squeezed and by −7 meV when stretched, so its dE/d ln V is −0.30 eV and its dE/dP is 15.4 meV per GPa.", "A slope of under 1 eV in the volume is within the method's error, so even its sign is unsure."]}, "run_times": {"this_property": ["r²SCAN+rVV10 relaxation in a fixed cell, 3 runs (28 atoms, 54 k-points): from 25 s (3 steps) to 36 s (5 steps) on 16 vCPUs (AMD EPYC), summing to 96 s.", "r²SCAN+rVV10 single point with band energies, 3 runs (28 atoms, 3×3×3 k-mesh): from 13 s (bands at 9 k-points) to 42 s (bands at 27 k-points) on 16 vCPUs (AMD EPYC), summing to 70 s.", "Together these used 44 vCPU-minutes."]}}